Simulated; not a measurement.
{"formula": "Mg2TiRh4Ga", "space_group": "P4/mmm", "property": "plasma frequency and Fermi velocity", "method": {"name": "r²SCAN", "program": "The DFT code and BoltzTraP2 26.3.1", "known_error": "In our tests on 28 metals, its plasma frequencies missed the measured ones by 13% in the median and were mostly too high, most of all in the magnets Fe and FeSn, at 1.7 and 2.6 times the measured."}, "notes": ["BoltzTraP2 interpolated the bands from 180 irreducible k-points. The sums over the Fermi surface are at 300 K, without spin–orbit coupling. The plasma frequency is Drude's, unscreened. All electrons are taken to have one mean free path λ, which isn't calculated. Correlations that make electrons heavier are left out."], "values": {"plasma_frequency_eV": 4.15, "rms_fermi_velocity_1e5_m_per_s": 6.23, "resistivity_times_mean_free_path_1e-16_ohm_m2": 19.6, "lowest_plasma_frequency_eV": 3.95, "highest_plasma_frequency_eV": 4.52, "resistivity_times_mean_free_path_along_best_axis_1e-16_ohm_m2": 17.2, "resistivity_times_mean_free_path_along_worst_axis_1e-16_ohm_m2": 21.1}, "structure": {"cell": {"a": 4.302, "c": 6.122}, "sites": [["Mg", "1a", 0, 0, 0], ["Mg", "1d", 0.5, 0.5, 0.5], ["Ti", "1b", 0, 0, 0.5], ["Rh", "4i", 0, 0.5, 0.2487], ["Ga", "1c", 0.5, 0.5, 0]], "relaxed_in": "r²SCAN", "starting_structure": "a calculated one from the Open Quantum Materials Database"}, "ground_state": {"method": "r²SCAN", "program": "dft", "energy_above_hull_meV_per_atom": 0, "magnetic_order": "none"}, "notes_on_the_results": {"notes": ["The plasma frequency is 3.95 eV in the ab plane and 4.52 along c, with a root mean square of 4.15. On their own k-mesh, these sums have 0.24 states per eV and atom at the Fermi level.", "The resistivity times λ is 21.1 × 10⁻¹⁶ Ω m² in the ab plane and 17.2 along c, with a harmonic mean of 19.6."]}, "run_times": {"this_property": ["r²SCAN single point with band energies, 2 runs (8 atoms, 392 k-points): 11 s (bands at 180 k-points) and 13 s (bands at 75 k-points) on 4 vCPUs (AMD EPYC).", "r²SCAN single point with band energies (8 atoms, 392 k-points, bands at 320 k-points): 8 s on 16 vCPUs (AMD EPYC).", "BoltzTraP2, band interpolation and Boltzmann transport, 2 runs (8 atoms): 15 s (6 bands, 75 irreducible k-points) and 15 s (7 bands, 180 irreducible k-points) on 4 vCPUs (AMD EPYC).", "Together these used 5.7 vCPU-minutes."]}}